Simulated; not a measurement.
{"material": "RhSb", "space_group": "Pnma (62)", "method": "Plane-wave PAW DFT in our DFT code, on a perfect, fully ordered crystal, which may really be disordered, or stable only at another pressure or temperature. The main method, r²SCAN, relaxed it at 0 K within its space group, and searched its primitive cell for a lower electronic or magnetic state. Its Fermi surface is in r²SCAN, PBEsol, LAK (the meta-GGA of Lebeda, Aschebrock and Kümmel), HSE06 and r²SCAN with spin–orbit coupling, all from that structure and any moments, with no further search. Spin–orbit coupling is left out unless it's named. The interpolated bands were cut into sheets at a row of energies, for a thermal mean at 295 K, and Chambers's formula was summed over the electrons' semiclassical orbits on them, without magnetic breakdown. Except in any section on phonons, the scattering isn't calculated. Every state is assumed to have either the same mean free path λ or the same relaxation time, whose size then cancels from the weak-field Hall coefficient. In r²SCAN with spin–orbit coupling the sheets are the program's coarser ones, since the run with the usual ones failed. The Hall tensors for assumed scattering in r²SCAN with spin–orbit coupling, at 295 K, and any bands' parts of them, come instead from further runs, in which our own code summed the weak-field limit of Chambers's formula over the sheets' triangles, with no orbits. Those sheets were cut at the usual accuracy, though in r²SCAN with spin–orbit coupling without the program's optional refinement.", "definitions": "The Hall tensor R is that of E = (R B) × J, and is negative for electrons. Its mean is a third of its trace. The Hall density is 1/|eR|, from that mean, and counts the carriers only for a single round pocket. ρλ is the resistivity times an equal path, and its mean is that of the mean conductivity. The Hall mobility is the size of the mean R over the mean resistivity, so in an anisotropic metal it mixes directions. It's left out where the anisotropy is extreme, or puts it above the mobility for every choice of axes. The ballistic conductance is per area of the named plane. x lies along a, y in the plane of a and b, and z at right angles to both.", "tests": "Our tests, as shares of a Hall tensor's largest component (or of 0.5e-10 m³/C, if that is more), for assumed scattering: in the main method, finer meshes and sheets moved about 4,000 metals' tensors at 0 K by a median 0.3%, about one in 100 by over 10%, and the worst by 56%. Our own sum over the triangles stands in for the orbits where the usual sheets failed, where ρλ differs over tenfold between directions, or where the tensors at 0 and 295 K lie very far apart. In PBEsol, VASP with BoltzTraP2 repeated 131 cells of up to 8 atoms within a median 2.5% for equal paths and 5% for equal times, though a tenth were over about 20% off, and the worst 73%. The finer settings moved the mean transverse magnetoresistance at 100 T nm by a median 0.3% of itself and up to 20%, where it's over 0.001%. HSE06's k-mesh is twice as coarse as the others', and neither it nor the phonons' meshes were tested.", "lab_check": "Our Hall coefficients missed their lab check, which was fixed beforehand for equal paths. In 15 nonmagnetic compounds at room temperature, two of them silicides and none an aluminide, the main method's differed from the measured ones by a median 59%, with one sign wrong, and 5 of 14 elements' signs were wrong too. For equal times the compounds' differed by 57%, with no sign wrong. With the phonons' own scattering they differed by 39%, with no sign wrong, in the 14 that gave a value. Most of the measurements are of films or were read off figures, and three doubtful ones were left out. Other studies of three of our worst misses, which we looked for only afterwards, differ from those used by up to tenfold and lie nearer to ours, so these figures may overstate our errors up to twofold.", "series": ["Crystals in Pnma with 4 Rh and 4 X in the primitive cell: Hall coefficients"], "doubts": ["Some of these results are doubtful; see the notes after them."], "with_the_phonons'_scattering": "Its phonons weren't calculated, so its stability is unchecked too.", "Hall_coefficient_at_295_K_for_assumed_scattering_1e-10_m3_C": {"r²SCAN": {"equal_mean_free_paths": {"field along a": 0.876, "field along b": -4.36, "field along c": 0.293, "mean": -1.06}, "equal_relaxation_times": {"field along a": 3.09, "field along b": -4.53, "field along c": 7.52, "mean": 2.03}}, "PBEsol": {"equal_mean_free_paths": {"field along a": 0.506, "field along b": -4.06, "field along c": 0.189, "mean": -1.12}, "equal_relaxation_times": {"field along a": 2.87, "field along b": -4.24, "field along c": 8.34, "mean": 2.33}}, "LAK": {"equal_mean_free_paths": {"field along a": 1.2, "field along b": -4.61, "field along c": 0.339, "mean": -1.02}, "equal_relaxation_times": {"field along a": 3.3, "field along b": -4.72, "field along c": 6.63, "mean": 1.73}}, "HSE06": {"equal_mean_free_paths": {"field along a": 0.97, "field along b": -4.65, "field along c": 0.265, "mean": -1.14}, "equal_relaxation_times": {"field along a": 3.14, "field along b": -4.65, "field along c": 6.04, "mean": 1.51}}, "r²SCAN with spin–orbit coupling": {"equal_mean_free_paths": {"field along a": 1.64, "field along b": -4.48, "field along c": 0.853, "mean": -0.662}, "equal_relaxation_times": {"field along a": 3.71, "field along b": -4.59, "field along c": 7.98, "mean": 2.37}}}, "its_mean_for_equal_paths": {"sign": "All 5 methods with a value have it negative, though they share that assumption.", "range_across_methods_1e-10_m3_C": 0.478, "as_percent_of_their_mean_size": 48.0, "equal_times_give_the_opposite_sign_in": ["r²SCAN", "PBEsol", "LAK", "HSE06", "r²SCAN with spin–orbit coupling"]}, "by_band_in_r²SCAN_for_equal_paths": {"about": "The bands near the Fermi level, upwards in energy, but for those with next to no part. Two that a screw axis sticks together on a face of the zone count as one.", "bands": [{"percent_of_the_conductivity": 50.4, "part_of_the_mean_Hall_coefficient_1e-10_m3_C": 3.65}, {"percent_of_the_conductivity": 49.6, "part_of_the_mean_Hall_coefficient_1e-10_m3_C": -4.71}]}, "magnetoresistance": {"about": "The rise of the resistivity in a field, in % and to no finer than 0.001, for equal paths. It depends only on the field times the path. A mean is over fields and currents along x, y and z. These values have no lab check.", "transverse_mean": {"r²SCAN": {"100 T nm": 1.3, "1000 T nm": 39.0}, "PBEsol": {"100 T nm": 1.3, "1000 T nm": 39.0}, "LAK": {"100 T nm": 1.4, "1000 T nm": 38.0}, "HSE06": {"100 T nm": 1.4, "1000 T nm": 39.0}, "r²SCAN with spin–orbit coupling": {"100 T nm": 1.9, "1000 T nm": 43.0}}, "longitudinal_mean": {"r²SCAN": {"100 T nm": 0.58, "1000 T nm": 11.0}, "PBEsol": {"100 T nm": 0.61, "1000 T nm": 11.0}, "LAK": {"100 T nm": 0.55, "1000 T nm": 11.0}, "HSE06": {"100 T nm": 0.53, "1000 T nm": 10.0}, "r²SCAN with spin–orbit coupling": {"100 T nm": 0.48, "1000 T nm": 9.4}}, "in_r²SCAN_at_100_T_nm": {"field along x": {"current along x": 0.6, "current along y": 1.1, "current along z": 2.4}, "field along y": {"current along x": 0.66, "current along y": 0.66, "current along z": 0.78}, "field along z": {"current along x": 1.5, "current along y": 1.6, "current along z": 0.48}}}, "Fermi_surface": {"r²SCAN": {"rho_lambda_1e-16_ohm_m2": {"along a": 22.2, "along b": 19.1, "along c": 21.1, "mean": 20.7}, "mean_speed_1e5_m_s": 5.37, "ballistic_conductance_1e15_S_m2": {"(001)": 0.355, "(100)": 0.325, "(010)": 0.369, "(110)": 0.369, "(101)": 0.359, "(011)": 0.376, "(111)": 0.375}}, "PBEsol": {"rho_lambda_1e-16_ohm_m2": {"along a": 23.2, "along b": 19.0, "along c": 20.9, "mean": 20.9}, "mean_speed_1e5_m_s": 4.9, "ballistic_conductance_1e15_S_m2": {"(001)": 0.357, "(100)": 0.313, "(010)": 0.37, "(110)": 0.367, "(101)": 0.353, "(011)": 0.378, "(111)": 0.373}}, "LAK": {"rho_lambda_1e-16_ohm_m2": {"along a": 20.9, "along b": 19.2, "along c": 21.1, "mean": 20.4}, "mean_speed_1e5_m_s": 5.67, "ballistic_conductance_1e15_S_m2": {"(001)": 0.354, "(100)": 0.34, "(010)": 0.371, "(110)": 0.373, "(101)": 0.368, "(011)": 0.378, "(111)": 0.38}}, "HSE06": {"rho_lambda_1e-16_ohm_m2": {"along a": 21.4, "along b": 18.7, "along c": 21.8, "mean": 20.5}, "mean_speed_1e5_m_s": 6.69, "ballistic_conductance_1e15_S_m2": {"(001)": 0.347, "(100)": 0.336, "(010)": 0.378, "(110)": 0.377, "(101)": 0.362, "(011)": 0.381, "(111)": 0.379}}, "r²SCAN with spin–orbit coupling": {"rho_lambda_1e-16_ohm_m2": {"along a": 22.3, "along b": 20.7, "along c": 21.7, "mean": 21.5}, "mean_speed_1e5_m_s": 5.17, "ballistic_conductance_1e15_S_m2": {"(001)": 0.343, "(100)": 0.318, "(010)": 0.346, "(110)": 0.349, "(101)": 0.35, "(011)": 0.356, "(111)": 0.357}}}, "at_0_K": {"Hall_coefficient_1e-10_m3_C": {"r²SCAN": {"equal_mean_free_paths": {"field along a": 0.838, "field along b": -4.36, "field along c": 0.295, "mean": -1.08}, "equal_relaxation_times": {"field along a": 3.08, "field along b": -4.56, "field along c": 7.55, "mean": 2.02}}}, "largest_change_of_a_component_with_finer_meshes_and_sheets_in_r²SCAN": {"equal_mean_free_paths": {"1e-10_m3_C": 0.006, "percent_of_the_largest_component": 0.1}, "equal_relaxation_times": {"1e-10_m3_C": 0.003, "percent_of_the_largest_component": 0.0}}}, "copper_calculated_likewise": {"Hall_coefficient_at_295_K_1e-10_m3_C": {"with_the_phonons'_scattering": {"r²SCAN": -0.399, "PBEsol": -0.389, "RPBE": -0.477}, "equal_mean_free_paths": {"r²SCAN": -0.357, "PBEsol": -0.358, "LAK": -0.35, "HSE06": -0.375}, "equal_relaxation_times": {"r²SCAN": -0.452, "PBEsol": -0.453, "LAK": -0.444, "HSE06": -0.472}}, "transverse_magnetoresistance_at_100_T_nm_percent": {"r²SCAN": 0.027, "PBEsol": 0.027, "LAK": 0.027, "HSE06": 0.028}}, "structure_in_r²SCAN": {"conventional_cell": {"lengths_A": [5.9928, 3.8858, 6.4005], "angles_deg": [90.0, 90.0, 90.0]}, "primitive_vectors_A": [[5.9928, 0.0, 0.0], [0.0, 3.8858, 0.0], [0.0, 0.0, 6.4005]], "fractional_sites": [["Rh", 0.005, 0.25, 0.1961], ["Rh", 0.495, 0.75, 0.6961], ["Rh", 0.995, 0.75, 0.8039], ["Rh", 0.505, 0.25, 0.3039], ["Sb", 0.1978, 0.25, 0.5905], ["Sb", 0.3022, 0.75, 0.0905], ["Sb", 0.8022, 0.75, 0.4095], ["Sb", 0.6978, 0.25, 0.9095]]}, "notes_on_the_results": {"doubts": ["The mean Hall coefficient's sign depends on the scattering: r²SCAN's for equal paths is the opposite of that for equal times, and so may be wrong.", "In r²SCAN its bands' parts of the mean Hall coefficient for equal paths nearly cancel, so unequal scattering could change even its sign."]}, "run_times": ["r²SCAN relaxation of the crystal, with a search for lower electronic states, in our DFT code (8 atoms): 119 s on 32 vCPUs (AMD EPYC).", "r²SCAN Fermi sheets at 295 K, with their orbits in a magnetic field, in our DFT code (8 atoms): 156 s on 16 vCPUs (Intel Xeon).", "r²SCAN Fermi sheets at 0 K, with their orbits in a magnetic field, in our DFT code, 2 runs (8 atoms): 21 to 73 s each on 16 vCPUs (AMD EPYC, Intel Xeon).", "PBEsol Fermi sheets at 295 K, with their orbits in a magnetic field, in our DFT code (8 atoms): 126 s on 16 vCPUs (AMD EPYC).", "LAK Fermi sheets at 295 K, with their orbits in a magnetic field, in our DFT code (8 atoms): 322 s on 16 vCPUs (Intel Xeon).", "HSE06 Fermi sheets at 295 K, with their orbits in a magnetic field, in our DFT code (8 atoms): 282 s on 16 vCPUs (Intel Xeon).", "r²SCAN with spin–orbit coupling Fermi sheets at 295 K, with their orbits in a magnetic field, in our DFT code, in which at least one calculation stopped for want of memory: 279 s on 16 vCPUs (Intel Xeon).", "r²SCAN with spin–orbit coupling Fermi sheets at 295 K, with their orbits in a magnetic field, in our DFT code (8 atoms): 131 s on 16 vCPUs (Intel Xeon).", "r²SCAN with spin–orbit coupling Fermi sheets at 295 K, for the sum over their triangles, in our DFT code (8 atoms): 135 s on 16 vCPUs (Intel Xeon)."]}